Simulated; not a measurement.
{"formula": "SrCr(PO4)2", "space_group": "C2/m", "property": "electronic permittivity and Born charges", "method": {"name": "HSE06 perturbation theory, with the ions held, on the structure from r²SCAN+U (U = 1 eV on Cr), in its magnetic order", "program": "dft", "known_error": "In our tests of HSE06 on 15 magnetic insulators, beside four in which it gave no value or didn't finish, the electronic permittivity was typically 6% from the measured one, and no crystal's mean error was much over 10%, except in two compounds of Eu, whose values were 20 and 51% too high."}, "notes": ["The indices and the reflectance, at normal incidence, hold well below the gap and above the vibrations, and the polarisability is by Clausius and Mossotti's relation. A single permittivity is a mean over directions, and the single index and the reflectance follow from the mean electronic permittivity. The principal indices are listed lowest first, and the birefringence is their spread.", "Tensors have x along a and y in the plane of a and b, and a Born tensor is that of the atom at its site's listed position, with a row for each direction of the field. An element's sites are numbered in the structure's order.", "The structure's stability wasn't tested in HSE06.", "The remaining notes are on the crystal's structure and ground state.", "r²SCAN+U can choose the wrong magnetic order, or give one to a crystal that really has none."], "caution": "Some of these results are doubtful; see the notes after them.", "values": {"electronic_permittivity": 3.68, "refractive_index": 1.92, "principal_refractive_indices": [1.769, 1.859, 2.111], "birefringence": 0.342, "reflectance_below_the_gap": 0.099, "electronic_polarisability_Å3_per_formula_unit": 16.7, "electronic_permittivity_tensor": [[4.43, 0, 0.18], [0, 3.46, 0], [0.18, 0, 3.15]], "born_charges_e": [{"site": "Sr", "mean": 2.66, "tensor": [[2.33, 0, 0.22], [0, 2.31, 0], [-0.32, 0, 3.33]]}, {"site": "Cr", "mean": 5.0, "tensor": [[6.56, 0, -1.14], [0, 4.98, 0], [0.84, 0, 3.48]]}, {"site": "P", "mean": 4.44, "tensor": [[4.98, 0, 1.89], [0, 4.73, 0], [-0.35, 0, 3.61]]}, {"site": "O1", "mean": -2.24, "tensor": [[-4.14, 0, -1.91], [0, -1.11, 0], [-0.95, 0, -1.46]]}, {"site": "O2", "mean": -1.8, "tensor": [[-1.72, 0, 0.01], [0, -1.46, 0], [0.56, 0, -2.22]]}, {"site": "O3", "mean": -2.12, "tensor": [[-1.78, -1.17, 0.23], [-0.93, -2.9, 0.78], [0.24, 0.55, -1.66]]}]}, "structure": {"cell": {"a": 7.847, "b": 5.166, "c": 7.358, "beta": 94.75}, "sites": [["Sr", "2a", 0, 0, 0], ["Cr", "2c", 0, 0, 0.5], ["P", "4i", 0.3713, 0, 0.7123], ["O", "4i", 0.2327, 0, 0.5494], ["O", "4i", 0.3074, 0, 0.9], ["O", "8j", 0.0192, 0.2544, 0.3086]], "relaxed_in": "r²SCAN+U (U = 1 eV on Cr)", "starting_structure": "a calculated one from the Open Quantum Materials Database"}, "ground_state": {"method": "r²SCAN+U", "program": "dft", "energy_above_hull_meV_per_atom": 11, "magnetic_order": "ferromagnetic", "kind_of_order_is_decided_in_this_method": false}, "notes_on_the_results": {"notes": ["Where the gap without exact exchange is narrow or closed, as it is here, HSE06's electronic permittivity can be far off.", "The remaining notes are on the crystal's structure and ground state.", "The magnetic order is undecided, since the lowest states are too close to rank with confidence.", "The gap depends on the order: in r²SCAN+U and on the same k-points, another state, with opposed spins and no net moment, has a gap that is 0.37 eV wider.", "In our tests on oxides of tetravalent or pentavalent Cr, so narrow a gap in r²SCAN with a U was typically a quarter of HSE06's. So it may be several times too narrow, though the only one that we could set against measurement was too wide."]}, "run_times": {"this_property": ["HSE06 single point (12 atoms, 63 k-points, spin-polarised): 1.9 min on 16 vCPUs (AMD EPYC).", "HSE06 DFPT permittivity and Born charges with their ground state (12 atoms, 63 k-points, further k-points of its own for the field's response, spin-polarised): 2.5 min on 32 vCPUs (AMD EPYC).", "Together these used 1.8 vCPU-hours."]}}